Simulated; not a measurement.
{"formula": "Li5CuS3", "space_group": "C2/c", "property": "effective masses", "method": {"name": "r²SCAN without spin–orbit coupling or phonons, as the bare bands' conductivity masses, averaged over each edge's carriers at 300 K", "program": "The DFT code and BoltzTraP2 26.3.1", "known_error": "In our tests against HSE06 with spin–orbit coupling, r²SCAN's mean masses were 8% off for the electrons of 12 semiconductors and 13% off for the holes of nine, which were mostly too light."}, "notes": ["A carrier's mass is the harmonic mean over directions.", "The distance to the next band is the least at one k-point, among the states within 0.1 eV of the edge.", "The remaining notes are on the crystal's structure and ground state.", "r²SCAN puts Cu's and Ag's filled d levels too high, so such a compound's gap is typically 0.6 to 1.1 eV too narrow, and can close."], "values": {"electron_mass_mₑ": 0.4, "electron_masses_by_direction_mₑ": {"along c": 0.29, "along b": 0.48, "normal to the bc plane": 0.5}, "electron_density_of_states_mass_mₑ": 0.5, "effective_density_of_conduction_states_at_300_K_per_cm3": 8.8e+18, "conduction_bottom_at": "Γ", "distance_to_the_next_conduction_band_eV": 0.0, "hole_mass_mₑ": 1.3, "hole_masses_by_direction_mₑ": {"along c": 0.56, "along b": 2.1, "normal to the bc plane": 17}, "hole_density_of_states_mass_mₑ": 2.4, "effective_density_of_valence_states_at_300_K_per_cm3": 9.5e+19, "valence_top_at": "Γ", "distance_to_the_next_valence_band_eV": 0.02}, "structure": {"cell": {"a": 12.591, "b": 5.635, "c": 7.971, "beta": 108.45}, "sites": [["Li", "4e", 0, 0.2476, 0.25], ["Li", "8f", 0.1647, 0.2503, 0.0801], ["Li", "8f", 0.1646, 0.25, 0.5846], ["Cu", "4e", 0, 0.7409, 0.25], ["S", "4a", 0, 0, 0], ["S", "8f", 0.1648, 0.497, 0.8324]], "relaxed_in": "r²SCAN", "starting_structure": "a calculated one from the Alexandria database"}, "ground_state": {"method": "r²SCAN", "program": "dft", "energy_above_hull_meV_per_atom": 15, "magnetic_order": "none"}, "run_times": {"this_property": ["r²SCAN single point with band energies, 5 runs (18 atoms, 36 k-points): from 9 s (bands at 72 k-points) to 20 s (bands at 320 k-points) on 16 vCPUs (Intel Xeon), summing to 67 s.", "BoltzTraP2, band interpolation and Boltzmann transport (18 atoms, 6 bands, 582 irreducible k-points): 6 s on 4 vCPUs (AMD EPYC).", "Together these used 18 vCPU-minutes."]}}